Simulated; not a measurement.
{"formula": "Cs2KMnF6", "space_group": "I4/mmm", "property": "relaxed structure and formation energy", "method": {"name": "r²SCAN+U (U = 1.7 eV on Mn)", "program": "dft", "known_error": "On oxides and halides with a U in our tests, it missed measured formation enthalpies by 0.03 eV per atom and volumes by 1% on average. Its competing phases and elements may have used any of our builds. Put on one zero, their energies agreed within 0.13 meV per atom in nine of ten, but about one magnetic run in fifty ended in another state."}, "notes": ["A learned potential took the relaxation's first steps, and DFT finished it. No distortion of lower symmetry was looked for, except any that an order of spins or orbitals brings, so the crystal may be unstable against one.", "The hull is built from a list of measured and predicted phases of these elements, in the same method. Most of those were relaxed by a learned potential and then loosely by DFT, which in a few left the potential's cell as it was.", "The energies of the metals with a U, and of O₂, F₂ and Cl₂, each have a shift that is fitted to measured formation enthalpies.", "In our tests on fluorides of Cr and Co, the method favoured the metal's higher valence by about 0.2 eV per metal atom, which bears on the energy above the hull.", "A label such as F1 counts that element's sites, in the structure's order.", "The formation energy is relative to bcc Cs, bcc K, Mn's fitted energy and F₂'s fitted energy.", "In our tests on five chlorides and bromides, the gap in r²SCAN with a U was up to 1.5 eV too narrow. We have tested no fluoride, whose gap may be several eV too narrow.", "r²SCAN+U can choose the wrong magnetic order, or give one to a crystal that really has none.", "With a U, an order of the d orbitals can distort a crystal far more than it really does."], "caution": "Some of these results are doubtful; see the notes after them.", "values": {"formation_energy_eV_per_atom": -3.024, "energy_above_hull_meV_per_atom": 0, "band_gap_eV": 1.74, "gap_is_direct": false, "least_direct_gap_eV": 1.77, "density_g_per_cm3": 4.26, "volume_Å3_per_atom": 18.48, "magnetic_order": "ferromagnetic", "kind_of_order_is_decided_in_this_method": false, "net_moment_μB_per_formula_unit": 4.0, "dimensions_of_bonding": 3, "is_polar": false, "nearest_neighbours_Å": {"Mn–F": 1.87, "K–F": 2.56, "Cs–F": 3.15}, "neighbours": {"Cs": "12 F (4 at 3.15 and 8 at 3.24 Å) [distorted CsF₁₂ cuboctahedron]", "K": "6 F (2 at 2.56 and 4 at 2.57 Å) [KF₆ octahedron]", "Mn": "6 F (4 at 1.87 and 2 at 2.11 Å) [MnF₆ octahedron, uneven bonds]", "F1": "1 Mn at 2.11 Å, 1 K at 2.56 Å and 4 Cs at 3.15 Å", "F2": "1 Mn at 1.87 Å, 1 K at 2.57 Å and 4 Cs at 3.24 Å"}, "shortest_distances_of_other_pairs_Å": {"Cs–K": 3.92, "Cs–Mn": 3.92}, "lowest_mixture_of_other_formulas": [{"formula": "Cs2MnF5", "space_group": "P4/mmm", "share_of_atoms": 0.8, "formation_energy_eV_per_atom": -3.012, "structure_is_from": "the Materials Project"}, {"formula": "KF", "space_group": "Fm-3m", "share_of_atoms": 0.2, "formation_energy_eV_per_atom": -2.939, "structure_is_from": "the Materials Project"}], "energy_above_that_mixture_meV_per_atom": -27}, "measured": ["Measured: density 4.25 g/cm³ (powder, X-ray diffraction).", "Measured: density 4.24 g/cm³ (powder, pycnometry)."], "structure": {"cell": {"a": 6.293, "c": 9.332}, "sites": [["Cs", "4d", 0, 0.5, 0.25], ["K", "2a", 0, 0, 0], ["Mn", "2b", 0, 0, 0.5], ["F", "4e", 0, 0, 0.2743], ["F", "8h", 0.2893, 0.2893, 0]], "relaxed_in": "r²SCAN+U (U = 1.7 eV on Mn)", "before_relaxation": {"source": "a calculated one from the Materials Project", "space_group": "Fm-3m", "cell": {"a": 9.218}, "sites": [["Cs", "8c", 0.25, 0.25, 0.25], ["K", "4a", 0, 0, 0], ["Mn", "4b", 0.5, 0.5, 0.5], ["F", "24e", 0.2842, 0, 0]]}}, "notes_on_the_results": {"notes": ["Another state ties with parallel spins, which are shown by convention.", "The lowest orders that were compared lie within 1 meV per magnetic atom of each other, so in this method the crystal would order only below about 10 K, if at all, unless other pairs of spins couple more strongly.", "The crystal's relaxation began in space group Fm-3m with 10 atoms in the primitive cell, and didn't keep that symmetry.", "No other structure of this formula was found to lie lower.", "The relaxed crystal is itself among the listed phases, one from the Materials Project, and the Materials Project or the COD lists a sample in that entry's space group, which needn't be the relaxed crystal's.", "The magnetic order is undecided, since the lowest states are too close to rank with confidence.", "Occupations of the d shells' natural orbitals, out of 1 for each spin, with U = 1.7 eV on Mn: Mn, majority 1.00 × 2, 0.99 × 2, 0.34 and minority 0.21, 0.14, 0.08, 0.06 × 2.", "The electrons with a U may settle in several states, and this is the lowest that a search found in this cell. The orbitals with a U have less symmetry than the starting structure, and the atoms were free to follow.", "The band gap is indirect, from the zone-boundary point k = (0.5, 0, 0.5) to the zone-boundary point k = (0.5, 0.5, 0). Both edges of the gap belong to the majority spin. The least direct gap within one spin lies at the zone-boundary point k = (0.5, 0.5, 0.5). Here k is in the reciprocal axes of the conventional cell."]}, "run_times": {"relaxation_and_ground_state": ["The learned potential PET-OMat, first guess at the structure, which DFT may not use (10 atoms): 10 s on 4 vCPUs (Intel Xeon).", "r²SCAN+U single point (10 atoms, 4×4×4 k-mesh, spin-polarised): 8 s on 4 vCPUs (AMD EPYC).", "r²SCAN+U search for the lowest filling of the orbitals, 3 runs (10 atoms, 16 k-points, spin-polarised, light settings): 7 to 86 s each on 4 vCPUs (Intel Xeon), summing to 1.8 min.", "r²SCAN+U single point, 16 runs (spin-polarised): from 6 s (10 atoms, 3×3×3 k-mesh, light settings) to 24 s (10 atoms, 200 k-points) on 4 vCPUs, summing to 2.9 min.", "r²SCAN+U single point (20 atoms, 108 k-points, spin-polarised): 8 s on 16 vCPUs (AMD EPYC).", "r²SCAN+U relaxation (10 atoms, 5×5×5 k-mesh, spin-polarised, 7 steps): 10 s on 16 vCPUs (Intel Xeon).", "r²SCAN+U relaxation (10 atoms, 75 k-points, spin-polarised, 8 steps): 32 s on 4 vCPUs (Intel Xeon).", "r²SCAN+U single point with band energies, 2 runs (10 atoms, 6×6×6 k-mesh, spin-polarised): 8 s (bands at 40 k-points) and 9 s (bands at 59 k-points) on 16 vCPUs (AMD EPYC).", "r²SCAN+U single point with band energies (10 atoms, 6×6×6 k-mesh, bands at 15 k-points, spin-polarised): 24 s on 4 vCPUs (Intel Xeon).", "Together these used 33 vCPU-minutes."]}}